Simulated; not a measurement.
{"formula": "Cd4ZnTe5", "space_group": "R3m", "property": "point defect", "of": {"defect": "Al on Zn's site"}, "method": {"name": "r²SCAN+rVV10 supercell at one k-point, searched from several starting structures in PBEsol, corrected for its size, and set against HSE06's band edges", "program": "VASP 6.6.1, with our DFT code for the band edges and the permittivity, and pydefect 0.10.1 for the correction", "known_error": "Twenty donors' levels were 0.15 eV from measured ones on average, but the seven deeper than 0.1 eV were 0.4 off and the worst 1.4; formation energies were 0.5 eV off for Schottky and Frenkel pairs, nearly all in halides, and a like calculation of neutral oxygen vacancies was 0.8 eV off."}, "notes": ["Charges from +1 to −1 were calculated, in a supercell of 70 atoms whose images lie 12.0 Å apart. There, at one mean-value k-point, away from Γ, VASP relaxed eleven defect structures with PBEsol, and then, with r²SCAN+rVV10, the best at each charge that the defect held. A relaxation stops, often at its first step in the second functional, once it is predicted to gain under 4 meV more in the first or 8 meV in the second, and that gain is counted. One that runs out of steps may have up to 50 meV left. The size correction (after Kumagai and Oba) uses a static permittivity of 10.5 to 10.7 by axis.", "Only the nearest neighbours are listed, so longer bonds may be left out.", "The remaining notes are on the crystal's structure and ground state.", "Without spin–orbit coupling, a narrow gap in r²SCAN+rVV10 of a compound of Sb, Te, Hg or Tl can be too wide as well as too narrow.", "With spin–orbit coupling a gap in r²SCAN+rVV10 is usually too narrow, so it needn't be nearer the real one than the gap without."], "structure": {"cell": {"a": 4.543, "c": 55.94}, "sites": [["Cd", "3a", 0, 0, 0], ["Cd", "3a", 0, 0, 0.1969], ["Cd", "3a", 0, 0, 0.4015], ["Cd", "3a", 0, 0, 0.5985], ["Zn", "3a", 0, 0, 0.7997], ["Te", "3a", 0, 0, 0.1465], ["Te", "3a", 0, 0, 0.3512], ["Te", "3a", 0, 0, 0.5482], ["Te", "3a", 0, 0, 0.7526], ["Te", "3a", 0, 0, 0.9497]], "relaxed_in": "r²SCAN+rVV10", "starting_structure": "a calculated one from the Alexandria database"}, "values": {"host_band_gap_eV": 1.57, "stable_charges": [1, 0], "transition_levels": [{"charges": "+1/0", "above_valence_band_eV": 1.56, "below_conduction_band_eV": 0.01, "kind": "shallow donor"}], "formation_energy_with_fermi_level_at_valence_band_top_eV": {"+1": -0.81, "0": 0.75, "-1": 3.0}, "formation_energy_with_fermi_level_in_mid_gap_eV": -0.02, "growth_for_these_energies": {"favours_the_defect": "most", "chemical_potentials_from_elements_at_0_K_eV": {"Al": 0.0, "Zn": -0.12}, "in_equilibrium_with": ["the phases into which the crystal would decompose, in its place", "elemental Al", "solid CdTe from the Materials Project", "solid ZnTe from the Materials Project", "solid CdAl₂Te₄ from the Materials Project"]}}, "ground_state": {"method": "r²SCAN+rVV10", "program": "our DFT code", "energy_above_hull_meV_per_atom": 14, "magnetic_order": "none"}, "notes_on_the_results": {"notes": ["Aligned by the mean electrostatic potential, HSE06's valence-band top lies 0.23 eV below r²SCAN+rVV10's, and its conduction-band bottom 0.21 eV above r²SCAN+rVV10's, whose gap is 1.14 eV with the supercell's settings. These values leave out spin–orbit coupling, which narrows the ground state's gap by 0.26 eV. Unless it is said below, a deep level stays put while those edges move, so its depth changes by that edge's shift.", "The level (+1/0) is shallow: no deeper state of its electron was found by a search that began in PBEsol, and a hydrogen-like model with a calculated band mass of 0.12 free-electron masses binds it by roughly 0.014 eV. No negative state was found to be stable in the gap (though the crossing (+1/−1) lies only 0.33 eV inside the conduction band).", "At a charge of +1, it has 4 Te at 2.64 to 2.72 Å, where Zn had 4 Te at 2.64 to 2.73 Å.", "At a charge of −1 it or the atoms near it can rearrange, but the best such structure that was found misses being stable by 0.67 eV where it comes nearest: it has 4 Te at 2.99 to 3.02 Å, where Zn had 4 Te at 2.64 to 2.73 Å, and lies 0.8 Å off the site.", "These energies put the crystal 14 meV per atom above its competing phases of other formulas, which is within the functional's error, so it is taken as level with them, which narrows the chemical potentials' range or fixes them.", "With the Fermi level less than 0.81 eV above the valence-band top its energy is below zero, so it would form until it had pushed the Fermi level back."]}, "run_times": {"this_property": ["Our DFT code, r²SCAN single point, 2 runs (10 atoms): 5 s (25 k-points) and 25 s (128 k-points) on 4 vCPUs.", "Our DFT code, r²SCAN single point with band energies (10 atoms, 25 k-points, bands at 35 k-points): 5 s on 16 vCPUs (AMD EPYC).", "Our DFT code, r²SCAN single point with band energies, 2 runs (10 atoms): 9 s (64 k-points, bands at 4 k-points) and 12 s (25 k-points, bands at 7 k-points) on 4 vCPUs (Intel Xeon 6975P-C).", "Our DFT code, HSE06 single point with band energies (10 atoms, 49 k-points, bands at 1 k-point): 85 s on 16 vCPUs (AMD EPYC).", "Our DFT code, r²SCAN DFPT Γ-point phonons, permittivity and Born charges with their ground state (10 atoms, 100 k-points, 200-point k-mesh for the density and further k-points of its own for the field's response): 9 s on one H100 GPU.", "pydefect, finite-size charge corrections, 18 runs: 2 to 5 s each on 4 vCPUs (AMD EPYC), summing to 53 s.", "Its runs, timed or not, include those on the perfect crystal, and any on an element, but not those behind its hull of competing phases."]}}